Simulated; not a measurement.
{"material": "amorphous Hf₄₂La₃₁Zr₁₆Ti₁₁ oxide", "family": "amorphous high-κ oxides", "design": {"base": "Hf", "second": "La", "second_percent": 31, "third": "Ti", "third_percent": 11, "fourth": "Zr", "fourth_percent": 16, "nitrogen": 0}, "nominal_atomic_percent": {"Hf": 14.76, "La": 10.9, "O": 64.85, "Ti": 3.87, "Zr": 5.62}, "method": "The learned potential PET-MAD-S 1.6 cooled 6 melts of about 100 atoms (starting temperature 4100 to 4500 K) at 91 to 99 K/ps, with its pressure corrected to DFT's, to 45% of their starting temperature, and then to 300 K in a few ps. r²SCAN+rVV10 then relaxed each glass's atoms and volume at 0 K. Springs kept the hot anions from pairing. So fast a quench leaves more disorder than a real glass has, and the composition may really crystallise or unmix. VASP then calculated the cells in r²SCAN+rVV10 at one k-point, without spin. A cell counts as relaxed if no force is over 0.15 eV/Å. A learned potential proposes how the ions follow a strain or a field, and directions in which it slides are pinned. That can leave one cell's modulus a fifth too high. The moduli are Voigt's averages, an upper bound. Neighbours are counted within 1.32 times the cation's usual distance to its three nearest anions, and their means are over the cations. The mean bond length averages each kind of bond's median. The formation energy is from the elements' crystals and molecules, whose runs had their own cutoff and k-meshes, with no correction. The electrons' responses are plain r²SCAN's. The spectrum is of independent electrons on a finer mesh, with the empty bands raised by HSE06's shift. Tauc's line is fitted where α is 30,000 to 200,000 per cm, and no gap is given where it ends well below the cells' lowest transitions. The index is at 633 nm, from ε∞ in a finite field, with that spectrum's dispersion.", "check_against_measurements": {"summary": "Against measurements on dense films and bulk glasses of oxides and oxynitrides, this method's mean error, and its root-mean-square error in a change, were: density 1% low and 5% (45 cases); Young's modulus 18% low and 21% (29 cases); index 1% high and 3% (34 cases); dielectric constant κ 3% low and 37% (76 cases); Tauc gap 13% low and 23% (31 cases, and 1 with no value). Over amorphous materials of all sorts, they were 1% high and 2% for 50 bond lengths, and 1% high and 13% for 53 coordination numbers. No formation energy or thermal conductivity was compared.", "properties": {"density": {"bar": "met", "least_change_taken_as_resolved": "12%"}, "Young's modulus": {"bar": "missed, with an error in a change of 21% (23% among films), against a bar of 11% and 64% for predicting no change", "least_change_taken_as_resolved": "26%"}, "refractive index": {"bar": "missed, with an error in a change of 4.1% among films, against a bar of 3.5% and 19% for predicting no change", "least_change_taken_as_resolved": "7%"}, "dielectric constant κ": {"bar": "missed, with an error in a change of 37% (45% among films), against a bar of 15% and 90% for predicting no change", "least_change_taken_as_resolved": "57%"}, "Tauc gap": {"bar": "missed, with an error in a change of 23%, against a bar of 9% and 39% for predicting no change", "least_change_taken_as_resolved": "26%"}, "mean bond length": {"bar": "missed, with an error in a change of 2.7% among films, against a bar of 2% and 22% for predicting no change", "least_change_taken_as_resolved": "4%"}, "mean coordination number": {"bar": "missed, with an error in a change of 13% (15% among films), against a bar of 10% and 69% for predicting no change", "least_change_taken_as_resolved": "17%"}}}, "known_limit": "In the comparison with measurements, five of nine films with much La or Zr had a calculated κ of 1.6 to 1.8 times the measured one, though two of LaLuO₃ had a third too little. So a rise in κ that comes from adding either may not be real.", "density_g_per_cm3": {"mean": 7.158, "standard_error": 0.049, "cells": 6}, "youngs_modulus_gpa": {"mean": 122.435, "standard_error": 4.094, "cells": 6}, "refractive_index": {"mean": 2.101, "standard_error": 0.005, "cells": 4}, "static_dielectric_constant": {"mean": 20.901, "standard_error": 0.227, "cells": 4}, "tauc_gap_ev": {"mean": 4.644, "standard_error": 0.054, "cells": 4}, "mean_coordination": {"mean": 6.552, "standard_error": 0.059, "cells": 6}, "mean_bond_length_angstrom": {"mean": 2.238, "standard_error": 0.011, "cells": 6}, "formation_energy_ev_per_atom": {"mean": -3.711, "standard_error": 0.004, "cells": 6}, "reuss_lower_bound_on_youngs_modulus_gpa": 114.982, "neighbours": {"Hf": {"O": {"number": 6.157, "median_distance_angstrom": 2.093}}, "La": {"O": {"number": 7.576, "median_distance_angstrom": 2.525}}, "O": {"Hf": {"number": 1.402, "median_distance_angstrom": 2.093}, "La": {"number": 1.279, "median_distance_angstrom": 2.525}, "Ti": {"number": 0.312, "median_distance_angstrom": 1.912}, "Zr": {"number": 0.56, "median_distance_angstrom": 2.13}}, "Ti": {"O": {"number": 5.304, "median_distance_angstrom": 1.912}}, "Zr": {"O": {"number": 6.441, "median_distance_angstrom": 2.13}}}, "spectrum": {"note": "Near and below the gap it includes the defect states that so fast a quench leaves.", "photon_energy_ev": [3.6, 4.1, 4.6, 5.1, 5.6, 6.1, 6.6, 7.1, 7.6], "epsilon_2": [0.0, 0.0, 0.011, 0.211, 0.712, 1.546, 2.547, 3.738, 4.735]}, "notes_on_the_results": {"remarks": ["HSE06's highest filled and lowest empty levels at Γ, which may be a defect's, lie 4.41, 4.62, 4.96, 4.55 eV apart in the cells. It puts the six levels on each side of the gap 1.22 eV further apart, on average, than r²SCAN does.", "Tauc's line is fitted to the cells' mean r²SCAN spectrum of independent electrons, raised by that much, where α is 30,000 to 200,000 cm⁻¹. α first reaches 10,000 cm⁻¹ at 4.95 eV and 100,000 cm⁻¹ at 5.70 eV.", "The cells' own indices are 2.113, 2.101, 2.088, 2.101, and those cells' mean density is 7.115 g/cm³."]}, "run_times": ["melt and quench on the learned potential PET-MAD-S 1.6 (with VASP's single points, to correct its pressure), 6 runs (97 to 102 atoms): 6,234 to 20,301 s each on 4 vCPUs (AMD EPYC).", "r²SCAN+rVV10 relaxation in VASP, 6 runs (97 to 102 atoms): 545 to 3,494 s each on 16 vCPUs (AMD EPYC).", "r²SCAN response to a field in VASP, 4 runs (97 to 102 atoms): 1,586 to 4,214 s each on 16 vCPUs (AMD EPYC, Intel Xeon).", "r²SCAN+rVV10 force constants in VASP, 4 runs (97 to 102 atoms): 858 to 2,278 s each on 16 vCPUs (AMD EPYC).", "r²SCAN+rVV10 elastic constants in VASP, 6 runs (97 to 102 atoms): 855 to 3,975 s each on 16 vCPUs (AMD EPYC, Intel Xeon).", "HSE06 levels in VASP, 4 runs (97 to 102 atoms): 470 to 633 s each on 16 vCPUs (AMD EPYC, Intel Xeon).", "r²SCAN optical spectrum in VASP, 4 runs (97 to 102 atoms): 858 to 1,426 s each on 16 vCPUs (AMD EPYC, Intel Xeon)."]}